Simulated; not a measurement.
{"formula": "C12H10CuN2O6", "space_group": "Cc", "property": "surface energy and band edges", "of": {"face": "(0 0 1)", "terminations": ["O, with H at 0.34 Å and H at 0.50 Å beneath it as cut", "O, with Cu at 0.20 Å beneath it as cut"]}, "method": {"name": "r²SCAN+rVV10 on a slab, with HSE06 for the band edges that are marked so", "program": "dft"}, "notes": ["The cut parts a slightly buckled plane of atoms, and a face that ends in the whole plane can have very different values.", "The cut breaks 2.1 Cu–O (2.30 Å), 2.1 H–O (0.97 Å) and 2.1 N–Cu (1.96 Å) bonds per nm², for the two new faces together.", "The slab's two sides differ, so its energy and stress are their means, and any pair of numbers is in the order of the terminations.", "The slab is bare and stoichiometric. A learned potential (PET-OMat) chose its cut and starting positions, from which r²SCAN+rVV10 relaxed it, with its middle held.", "The remaining notes are on the crystal's structure and ground state.", "r²SCAN binds monovalent Cu in oxides too weakly against divalent Cu and the metal, by about 0.1 eV for each Cu atom in our test against measurement. So it makes Cu₂O unstable against CuO and Cu, though the real one is stable.", "Without a U, the gap in r²SCAN+rVV10 of a compound with moments on an open d shell can be several times too narrow.", "r²SCAN+rVV10 can choose the wrong magnetic order, or give one to a crystal that really has none."], "caution": "Some of these results are doubtful; see the notes after them.", "structure": {"cell": {"a": 11.277, "b": 8.283, "c": 12.259, "beta": 94.66}, "sites": [["N", "4a", 0, 0.0162, 0], ["N", "4a", 0.0096, 0.0227, 0.3213], ["H", "4a", 0.0412, 0.318, 0.0558], ["H", "4a", 0.1274, 0.4147, 0.5437], ["H", "4a", 0.1358, 0.2092, 0.7311], ["H", "4a", 0.2088, 0.1743, 0.2424], ["H", "4a", 0.1924, 0.1522, 0.4954], ["H", "4a", 0.2198, 0.4844, 0.7182], ["H", "4a", 0.2397, 0.1197, 0.1237], ["H", "4a", 0.3372, 0.134, 0.4476], ["H", "4a", 0.3048, 0.2991, 0.5314], ["H", "4a", 0.3549, 0.1078, 0.9115], ["Cu", "4a", 0.0147, 0.0283, 0.1616], ["C", "4a", 0.0336, 0.0807, 0.9053], ["C", "4a", 0.0814, 0.3509, 0.9818], ["C", "4a", 0.0827, 0.2417, 0.895], ["C", "4a", 0.1304, 0.4964, 0.4752], ["C", "4a", 0.1309, 0.2927, 0.7988], ["C", "4a", 0.181, 0.4497, 0.3801], ["C", "4a", 0.1787, 0.4454, 0.7907], ["C", "4a", 0.2685, 0.2177, 0.4675], ["C", "4a", 0.3938, 0.2808, 0.0571], ["C", "4a", 0.4151, 0.2152, 0.789], ["C", "4a", 0.4507, 0.3698, 0.973], ["C", "4a", 0.4574, 0.3449, 0.8626], ["O", "4a", 0.1795, 0.1132, 0.178], ["O", "4a", 0.2359, 0.3053, 0.3689], ["O", "4a", 0.341, 0.1497, 0.0337], ["O", "4a", 0.3645, 0.0897, 0.8305], ["O", "4a", 0.3992, 0.3466, 0.151], ["O", "4a", 0.4266, 0.227, 0.6902]], "relaxed_in": "r²SCAN+rVV10", "starting_structure": "a measured one from the Crystallography Open Database", "slab": {"atoms": 124, "thickness_A": 24.4, "surface_cell": {"a": 7.0, "b": 7.0, "gamma": 72.6}}}, "values": {"mean_surface_energy_J_per_m2": null, "ionisation_energy_eV": null, "electron_affinity_eV": null}, "ground_state": {"method": "r²SCAN+rVV10", "program": "dft", "energy_above_hull_meV_per_atom": 211, "magnetic_order": "antiferromagnetic"}, "notes_on_the_results": {"notes": ["The slab, or the cell that it's set against, may not have kept the crystal's state of spins and orbitals, since the slab has under a quarter of that cell's gap. So its figures are unreliable, and none is given as a value.", "The remaining notes are on the crystal's structure and ground state.", "Its volume ends 5% smaller than in the measured structure from which it began. The calculation leaves out thermal and zero-point expansion."], "on_the_method": {"known_error": "None applies, since it gives no value."}}, "run_times": {"this_property": ["The learned potential PET-OMat, first guess at the structure, which DFT may not use (62 atoms): 24 s on 4 vCPUs (AMD EPYC).", "The learned potential PET-OMat, screening and relaxations of candidate slabs, 7 runs: from 9 s (at most 96 atoms) to 18 min (at most 200 atoms, 11 faces) on 16 vCPUs, summing to 37 min.", "r²SCAN+rVV10 single point, 24 runs (spin-polarised): from 25 s (62 atoms, 18 k-points) to 28 min (186 atoms, 35 k-points, cell with vacuum) on 16 vCPUs (AMD EPYC), summing to 2.7 h.", "r²SCAN+rVV10 relaxation in a fixed cell, 6 runs (spin-polarised, cell with vacuum): from 2.1 min (62 atoms, 9 k-points, 15 steps) to 33 min (186 atoms, 18 k-points, 21 steps) on 16 vCPUs (AMD EPYC), summing to 58 min.", "r²SCAN+rVV10 single point with band energies, 2 runs (spin-polarised): 30 s (62 atoms, 16 k-points, bands at 1 k-point) and 7.0 min (124 atoms, 64 k-points, bands at 20 k-points, cell with vacuum) on 16 vCPUs (AMD EPYC).", "HSE06 single point with band energies (62 atoms, 16 k-points, bands at 3 k-points, spin-polarised): 2.1 min on 16 vCPUs (AMD EPYC).", "HSE06 single point (62 atoms, 9 k-points, spin-polarised, cell with vacuum): 2.3 min on 16 vCPUs (AMD EPYC).", "Together these used 72 vCPU-hours.", "These runs were for 5 cuts of its faces together."]}}